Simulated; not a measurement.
{"formula": "BaCuSb2", "space_group": "Cmcm", "property": "electric field gradients and quadrupole couplings", "method": {"name": "r²SCAN+rVV10", "program": "dft", "known_error": "In our tests on 74 crystals, 83 quadrupole couplings of various elements lay typically 10% from the measured ones, and within 25% four times in five, though small ones can be far off."}, "notes": ["The gradients are for atoms at rest. Vzz is the tensor's principal value of largest size. A coupling is the size of eQVzz/h, for the isotope's tabulated quadrupole moment Q (Stone, IAEA, INDC(NDS)-0833, 2021). A site's number counts its element's sites in the structure's order.", "Spin–orbit coupling is left out, which can move the gradients at and beside Sb. In our tests it moved some heavy elements' by next to nothing, and Bi's in Bi₂Se₃ by over half."], "caution": "Some of these results are doubtful; see the notes after them.", "values": {"sites": {"Ba": {"Vzz_1e21_V_per_m2": 1.38, "asymmetry": 0.31, "isotope": "137Ba", "quadrupole_coupling_size_MHz": 7.86, "highest_NQR_line_MHz": 3.99}, "Cu": {"Vzz_1e21_V_per_m2": 1.03, "asymmetry": 0.44, "Vzz_axis": "along c", "isotope": "63Cu", "quadrupole_coupling_size_MHz": 5.47, "highest_NQR_line_MHz": 2.83}, "Sb1": {"Vzz_1e21_V_per_m2": 38.7, "asymmetry": 0.59, "isotope": "121Sb", "quadrupole_coupling_size_MHz": 509, "highest_NQR_line_MHz": 144}, "Sb2": {"Vzz_1e21_V_per_m2": -29.3, "asymmetry": 0.19, "isotope": "121Sb", "quadrupole_coupling_size_MHz": 384, "highest_NQR_line_MHz": 114}}}, "structure": {"cell": {"a": 4.853, "b": 18.17, "c": 4.981}, "sites": [["Ba", "4c", 0, 0.1056, 0.25], ["Cu", "4c", 0, 0.3144, 0.25], ["Sb", "4c", 0, 0.459, 0.25], ["Sb", "4c", 0, 0.7493, 0.25]], "relaxed_in": "r²SCAN+rVV10", "starting_structure": "a calculated one from the Alexandria database"}, "ground_state": {"method": "r²SCAN+rVV10", "program": "dft", "energy_above_hull_meV_per_atom": 12, "magnetic_order": "none"}, "notes_on_the_results": {"notes": ["By Löwdin's projections, Cu's d orbitals hold 9.75 electrons, and dxy + dx²−y² − (dxz + dyz)/2 − dz² is +0.02, with z along the axis of Vzz. These counts move charge from anions to cations, so they compare only between sites with like neighbours, and to about 0.03 electron. A positive imbalance makes Vzz more positive, but uneven p orbitals, which aren't counted, often outweigh it.", "At Ba, Sb1 and Sb2, a coarser mesh of k-points may change the gradient by up to a quarter, or by 0.04 × 10²¹ V/m² where it is small."]}, "run_times": {"this_property": ["r²SCAN+rVV10 single point with electric field gradients, 2 runs (8 atoms): 17 s (972 k-points) and 36 s (1,944 k-points) on 16 vCPUs (AMD EPYC).", "r²SCAN+rVV10 single point (8 atoms, 400 k-points): 47 s on 4 vCPUs (AMD EPYC).", "Together these used 17 vCPU-minutes."]}}